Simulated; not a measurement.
{"formula": "Y2ZnTe", "space_group": "R-3m", "property": "electric field gradients and quadrupole couplings", "method": {"name": "r²SCAN+rVV10", "program": "dft", "known_error": "In our tests on 74 crystals, 83 quadrupole couplings of various elements lay typically 10% from the measured ones, and within 25% four times in five, though small ones can be far off."}, "notes": ["The gradients are for atoms at rest. Vzz is the tensor's principal value of largest size. A coupling is the size of eQVzz/h, for the isotope's tabulated quadrupole moment Q (Stone, IAEA, INDC(NDS)-0833, 2021).", "Spin–orbit coupling is left out, which can move the gradients at and beside Te. In our tests it moved some heavy elements' by next to nothing, and Bi's in Bi₂Se₃ by over half."], "caution": "Some of these results are doubtful; see the notes after them.", "structure": {"cell": {"a": 4.074, "c": 22.58}, "sites": [["Y", "6c", 0, 0, 0.2543], ["Zn", "3a", 0, 0, 0], ["Te", "3b", 0, 0, 0.5]], "relaxed_in": "r²SCAN+rVV10", "starting_structure": "a calculated one from the Alexandria database"}, "values": {"sites": {"Y": {"Vzz_1e21_V_per_m2": 0.12, "asymmetry": 0.0}, "Zn": {"Vzz_1e21_V_per_m2": -7.19, "asymmetry": 0.0, "Vzz_axis": "along c", "isotope": "67Zn", "quadrupole_coupling_size_MHz": 21.2, "highest_NQR_line_MHz": 6.36}, "Te": {"Vzz_1e21_V_per_m2": 4.06, "asymmetry": 0.0}}}, "ground_state": {"method": "r²SCAN+rVV10", "program": "dft", "energy_above_hull_meV_per_atom": 89, "magnetic_order": "none"}, "notes_on_the_results": {"notes": ["At Y and Te, a coarser mesh of k-points may change the gradient by up to a quarter, or by 0.04 × 10²¹ V/m² where it is small.", "The remaining notes are on the crystal's structure and ground state.", "Another structure of this formula, one from Alexandria in space group Cmcm, lies 67 meV per atom below the crystal."]}, "run_times": {"this_property": ["r²SCAN+rVV10 single point with electric field gradients, 2 runs (4 atoms): 17 s (4,000 k-points) and 24 s (10,800 k-points) on 16 vCPUs (Intel Xeon)."]}}